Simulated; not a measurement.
{"formula": "Ba(VO)2(PO4)2", "space_group": "P2_1/c", "property": "magnetic ground state among collinear orders", "method": {"name": "r²SCAN+U (U = 1 eV on V)", "program": "dft", "known_error": "On oxides and halides with a U in our tests, it told rightly whether a magnet has a net moment or is an antiferromagnet in 158 of 184, missed measured ordered moments by 0.3 μB on average, and gave an order to 10 of 11 that really have none. Its competing phases and elements may have used one too. Put on one zero, their energies agreed within 0.13 meV per atom in nine of ten, but about one magnetic run in fifty ended in another state."}, "notes": ["The moments are spins alone, and a site's is that within a sphere whose radius is about 0.4 of its atom's shortest bond.", "A label such as V1 counts that element's sites, in the structure's order.", "A U can give moments to a compound with one d electron that really has none, as it does the metal SrVO₃, and VO₂, whose ions really pair."], "caution": "Some of these results are doubtful; see the notes after them.", "structure": {"cell": {"a": 5.238, "b": 9.218, "c": 16.266, "beta": 92.77}, "sites": [["Ba", "4e", -0.0026, 0.2037, 0.1825], ["V", "4e", 0.1224, 0.684, 0.5639], ["V", "4e", 0.4567, 0.048, 0.3419], ["P", "4e", 0.3805, 0.094, 0.8299], ["P", "4e", 0.3885, 0.2031, 0.5255], ["O", "4e", 0.1368, 0.0713, 0.8779], ["O", "4e", 0.1511, 0.1958, 0.0248], ["O", "4e", 0.1698, 0.6708, 0.117], ["O", "4e", 0.1952, 0.5223, 0.8027], ["O", "4e", 0.347, 0.5152, 0.2585], ["O", "4e", 0.3553, 0.7141, 0.4728], ["O", "4e", 0.3614, 0.1042, 0.4512], ["O", "4e", 0.3739, 0.5569, 0.6195], ["O", "4e", 0.3746, 0.1239, 0.6091], ["O", "4e", 0.3907, 0.2506, 0.2958]], "relaxed_in": "r²SCAN+U (U = 1 eV on V)", "starting_structure": "a measured one from the Crystallography Open Database"}, "values": {"magnetic_order": "antiferromagnetic", "kind_of_order_is_decided_in_this_method": true, "net_moment_μB_per_formula_unit": 0.0, "site_moments_μB": {"V1": [0.72, -0.72], "V2": [0.72, -0.72], "O3": [0.11, -0.11], "O4": [0.11, -0.11]}, "list_of_orders": [{"order": "the ground state's order (spins opposed in none of the V1–V2 pairs at 3.60 Å, none of the V1–V1 pairs at 4.15 Å, all of the V1–V2 pairs at 4.25 Å and none at 5.23 Å)", "energy_meV_per_magnetic_atom": -1.6}, {"order": "spins opposed in all of the V1–V2 pairs at 3.60 Å, none of the V1–V1 pairs at 4.15 Å, none of the V1–V2 pairs at 4.25 Å and none at 5.23 Å", "energy_meV_per_magnetic_atom": -1.4}, {"order": "spins opposed in all of the V1–V2 pairs at 3.60 Å, none of the V1–V1 pairs at 4.15 Å, none of the V1–V2 pairs at 4.25 Å and all at 5.23 Å", "energy_meV_per_magnetic_atom": -1.3}, {"order": "parallel spins", "energy_meV_per_magnetic_atom": 0}]}, "ground_state": {"method": "r²SCAN+U", "program": "dft", "energy_above_hull_meV_per_atom": 6}, "notes_on_the_results": {"notes": ["By their coarse meshes of k-points, the list's energies can be several meV off.", "Spins are parallel out to 4.15 Å, and opposed in all of the V1–V2 pairs at 4.25 Å and in all of the V2–V2 pairs at 5.22 Å. The spins form (1 0 −2) layers 1.0 to 2.5 Å apart, three up and three down.", "This is the lowest state found from 49 collinear starts. The list's distances and energies, per V, are from rougher runs with fewer k-points, on the structure relaxed from parallel spins. With the full k-points, and relaxed only where that promised a gain, this state lies 1.6 meV per V below parallel spins. Relaxing this order promised next to no gain, so its structure is the one to which the parallel start relaxed. The list leaves out further states, from −1.3 up.", "The electrons with a U may settle in several states, and this is the lowest that a search found in this cell."]}}